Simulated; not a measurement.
{"formula": "SrNi5Sn3", "space_group": "Cmcm", "property": "band gap", "method": {"name": "HSE06, without phonons or spin–orbit coupling", "program": "dft", "known_error": "In our tests HSE06 closed several narrow gaps, of up to 0.3 eV, and an optical one of 0.75 eV. A zero can also be false where the real crystal has a lower symmetry."}, "values": {"band_gap_eV": 0.0, "band_gap_with_spin_orbit_eV": null}, "structure": {"cell": {"a": 4.055, "b": 12.811, "c": 12.384}, "sites": [["Sr", "4c", 0, 0.1984, 0.25], ["Ni", "4a", 0, 0, 0], ["Ni", "8f", 0, 0.1785, 0.573], ["Ni", "8f", 0, 0.4555, 0.1389], ["Sn", "4c", 0, 0.9213, 0.25], ["Sn", "8f", 0, 0.3702, 0.5437]], "relaxed_in": "r²SCAN", "starting_structure": "a guess, made by putting other elements into a known structure and scaling its cell"}, "ground_state": {"method": "r²SCAN", "program": "dft", "energy_above_hull_meV_per_atom": 70, "band_gap_eV": 0.0, "band_gap_with_spin_orbit_eV": 0.0, "magnetic_order": "none"}, "notes_on_the_results": {"notes": ["HSE06 with spin–orbit coupling wasn't run, since so plain a metal would have no gap with it either."]}, "run_times": {"this_property": ["HSE06 single point with band energies (18 atoms, 81 k-points, bands at 14 k-points): 2.0 min on 16 vCPUs (Intel Xeon)."]}}